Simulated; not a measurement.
{"formula": "Ti2V4In3N3", "space_group": "C2/c", "property": "altermagnetism and spin splitting", "method": {"name": "r²SCAN", "program": "dft", "known_error": "Its classing of a given order agreed with a second analysis for all 137 antiferromagnets in our tests, so it is as sure as the calculated order and structure."}, "notes": ["In the calculated order, spins are opposed in all of the V1–V2 pairs at 2.68 Å and in all of the V2–V2 pairs at 2.68 Å. An element's sites are numbered as they come in the structure. The real crystal's pattern can be another.", "The remaining notes are on the crystal's structure and ground state.", "r²SCAN can give a metal moments that are too large, or that the real one lacks, and can choose the wrong order."], "values": {"is_altermagnet": false, "largest_spin_moment_within_a_sphere_μB": 1.2, "best_other_order_less_best_altermagnet_meV_per_magnetic_atom": -78}, "structure": {"cell": {"a": 9.199, "b": 5.308, "c": 13.904, "beta": 102.73}, "sites": [["Ti", "8f", 0.058, 0.0847, 0.9199], ["V", "8f", 0.1084, 0.4202, 0.0749], ["V", "8f", 0.2232, 0.415, 0.4251], ["In", "4e", 0, 0.573, 0.25], ["In", "8f", 0.1717, 0.0889, 0.2497], ["N", "4c", 0.25, 0.25, 0], ["N", "8f", 0.0813, 0.2439, 0.5]], "relaxed_in": "r²SCAN", "starting_structure": "a calculated one from the Open Quantum Materials Database"}, "ground_state": {"method": "r²SCAN", "program": "dft", "energy_above_hull_meV_per_atom": 67, "magnetic_order": "antiferromagnetic"}, "notes_on_the_results": {"notes": ["It isn't an altermagnet, since an inversion takes one spin's atoms to the other's, which makes the two spins' bands the same at every k-point. Of the orders that were searched, the best altermagnet lies 78 meV per V higher. That compares the best order of each sort on the structure and k-points of the search's rougher runs, and so leaves out what each gains by relaxing."]}}